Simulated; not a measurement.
{"formula": "BaMnSe3", "space_group": "C2/c", "property": "orbital make-up of the electronic states", "method": {"name": "r²SCAN+rVV10, with Löwdin's projections of the states", "program": "our DFT code", "known_error": "In our tests on 61 crystals, our DFT code and VASP agreed within 0.05 eV on a centre and 1 point on a share nine times in ten, but another choice of orbitals often changes a share by 10 to 60% of itself, and typically moves a centre by 0.1 eV, or by 0.3 for an early metal's d and 0.7 for a metal's p."}, "notes": ["Our DFT code projects the states on free atoms' orbitals, made orthogonal by Löwdin's method, and our own script averages over energy, so counts and shares are approximate.", "A shell's centre is the mean energy of the middle 80% of its filled states, over all its element's atoms, and its marks are the means around their 10% and 90% points. Its count includes its share of the bonds, so a formally empty shell has one too.", "Energies are from the valence-band top, and states are counted down to −12 eV, or −17 for Ba 5p and Se 4p. A shell may have gaps between its marks, so its centre is a mean and needn't be a level. Weight in a distant band can pull a mark far out, and the centre too.", "The shares of the highest filled and the lowest empty state are means over any states that are degenerate with them. Those within 0.3 eV can differ, since a flatter band nearby can outweigh that state.", "The rest of the states lies in shells that aren't named, such as most elements' outer s, or in no orbital, as between the atoms. Most metals' empty p shells aren't projected on, so their neighbours' counts and shares take in part of that weight.", "The empty d shell of Ba is projected on for the shares, and not for the counts.", "The d shell of Ba is wide enough to take in part of the neighbours' states, so its weight in the filled states can be too high.", "These states are calculated without spin–orbit coupling, which would split Ba 5p and Se 4p.", "The remaining notes are on the crystal's structure and ground state.", "r²SCAN+rVV10 can choose the wrong magnetic order, or give one to a crystal that really has none."], "caution": "The crystal's structure or ground state is in some doubt; see the notes after the results.", "values": {"filled_shells": {"Ba 5p": {"electrons_per_atom": 6.0, "centre_eV": -13.24, "lower_mark_eV": -13.9, "upper_mark_eV": -12.5}, "Mn 3d": {"electrons_per_atom": 5.3, "centre_eV": -3.58, "lower_mark_eV": -4.8, "upper_mark_eV": -2.0}, "Se 4p": {"electrons_per_atom": 4.8, "centre_eV": -2.74, "lower_mark_eV": -4.8, "upper_mark_eV": -0.7}}, "shares_within_0.3_eV_of_the_valence_band_top_percent": {"Se 4p": 92, "Mn 3d": 3, "Ba 5d": 3, "the rest": 2}, "shares_within_0.3_eV_of_the_conduction_band_bottom_percent": {"Se 4p": 50, "Mn 3d": 36, "Ba 5d": 9, "the rest": 5}, "shares_of_the_highest_filled_state_percent": {"Se 4p": 98, "the rest": 2}, "shares_of_the_lowest_empty_state_percent": {"Se 4p": 56, "Mn 3d": 31, "Ba 5d": 10, "the rest": 3}}, "structure": {"cell": {"a": 6.941, "b": 11.936, "c": 6.115, "beta": 97.02}, "sites": [["Ba", "4e", 0, 0.3297, 0.25], ["Mn", "4a", 0, 0, 0], ["Se", "4e", 0, 0.8345, 0.25], ["Se", "8f", 0.2476, 0.0797, 0.2839]], "relaxed_in": "r²SCAN+rVV10", "starting_structure": "a calculated one from the Alexandria database"}, "ground_state": {"method": "r²SCAN+rVV10", "program": "our DFT code", "energy_above_hull_meV_per_atom": 26, "magnetic_order": "antiferromagnetic"}, "notes_on_the_results": {"notes": ["The highest energy at which Ba 5p holds most of the states is −13.00 eV, with no empty range between that and the next filled states.", "The remaining notes are on the crystal's structure and ground state.", "The crystal's relaxation began in space group C2/m with 10 atoms in the primitive cell, and didn't keep that symmetry.", "Calculated moments can open a gap as narrow as this crystal's in one that is really a metal, as r²SCAN's do in TaSe₂, though a real gap may also be wider."]}, "run_times": {"this_property": ["Our DFT code, r²SCAN+rVV10 single point with density of states, 2 runs (20 atoms, 75 k-points, 360-point k-mesh for the density of states, spin-polarised): 2.7 to 4.0 min each on 16 vCPUs (AMD EPYC).", "Of these, the runs added for the analysis of the shells (methods run: r²SCAN+rVV10) used 44 vCPU-minutes.", "Of these, the runs added for the analysis of the band edges (methods run: r²SCAN+rVV10) used 63 vCPU-minutes.", "A calculation may also rest on runs that weren't added for it."]}}